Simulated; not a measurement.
{"formula": "Zn5Te4S", "space_group": "Imm2", "property": "point defect", "of": {"defect": "S vacancy"}, "method": {"name": "HSE06 supercell at one k-point, with the atoms held where r²SCAN+rVV10 left them after a search in PBEsol, and corrected for its size", "program": "VASP 6.6.1, with our DFT code for the band gap and the permittivities, and pydefect 0.10.1 for the correction", "known_error": "Seven anion vacancies' levels were 0.5 eV from measured ones on average."}, "notes": ["Charges from +2 to 0 were calculated, in a supercell of 50 atoms whose images lie 10.3 Å apart. There, at one mean-value k-point, away from Γ, VASP relaxed seven defect structures with PBEsol, and then, with r²SCAN+rVV10, the best at each charge that the defect held. A relaxation stops, often at its first step in the second functional, once it is predicted to gain under 4 meV more in the first or 8 meV in the second, and that gain is counted. One that runs out of steps may have up to 50 meV left. The size correction (after Kumagai and Oba) uses a static permittivity of 10.1 to 10.5 by axis.", "The remaining notes are on the crystal's structure and ground state.", "The gap in r²SCAN+rVV10 is typically 20 to 30% too narrow, by our tests.", "With spin–orbit coupling a gap in r²SCAN+rVV10 is usually too narrow, so it needn't be nearer the real one than the gap without."], "caution": "Some of these results are doubtful; see the notes after them.", "values": {"host_band_gap_eV": 1.97, "stable_charges": null, "transition_levels": [{"charges": "+2/0", "above_valence_band_eV": 0.69, "below_conduction_band_eV": 1.28}]}, "structure": {"cell": {"a": 4.204, "b": 21.059, "c": 5.909}, "sites": [["Zn", "2a", 0, 0, 0], ["Zn", "4d", 0, 0.2007, 0.0522], ["Zn", "4d", 0, 0.4113, 0.0535], ["Te", "4d", 0, 0.0953, 0.2894], ["Te", "4d", 0, 0.3048, 0.2916], ["S", "2b", 0, 0.5, 0.2928]], "relaxed_in": "r²SCAN+rVV10", "starting_structure": "a calculated one, made by putting other elements into a structure from the Materials Project or the Crystallography Open Database and relaxing it with the learned potential PET-OMat"}, "ground_state": {"method": "r²SCAN+rVV10", "program": "our DFT code", "energy_above_hull_meV_per_atom": 30, "magnetic_order": "none"}, "notes_on_the_results": {"notes": ["VASP then ran HSE06 on three of the defect's structures and on the perfect cell, with the atoms held. Those are the states that were stable in r²SCAN or might become so, and the hybrid hasn't tested any other charge. The valence-band top is the perfect cell's highest level, moved by r²SCAN's step from its k-point to the true top, and the gap of 2.0 eV is HSE06's by our DFT code. These values leave out spin–orbit coupling, which narrows the ground state's gap by 0.16 eV.", "The study in r²SCAN has these doubts. A separate search, for the crystal's doping limits, found this defect lower, with a formation energy at the valence-band top of 3.14 eV at a charge of −1, 4.37 eV at −2 and 7.00 eV at −3. So which charges are stable isn't settled, nor is any level or energy that this undercuts. With the Fermi level at the conduction-band bottom, Te on S's site and a distant vacancy of Te together cost 0.9 eV less, so there this vacancy may turn into such a pair. The hybrid ran only on its structures, so a level beside a charge of −1, −2 and −3 isn't settled here either.", "As the Fermi level rises through the gap, the defect's charge seems to go from +2 to 0. (+2/0) lies 0.69 eV above the valence-band top and 1.28 eV below the conduction-band bottom. It takes more than one electron at once (negative U), and there the charge +1 lies 0.47 eV higher. No negative state was found to be stable in the gap.", "Counting from the valence-band top, the study from r²SCAN+rVV10's energies, in the same gap, has (+2/0) at 0.57 eV.", "At a charge of +2, its 4 nearest Zn (at first 2.34 to 2.43 Å away) move about 0.8 Å outwards. At a charge of 0, its 4 nearest Zn (at first 2.34 to 2.43 Å away) move by up to 0.6 Å outwards and 0.6 Å inwards.", "No run was made at a negative charge, since the search stops where PBEsol shows no level of the defect's own for more electrons, so such a state isn't ruled out."]}, "run_times": {"this_property": ["Our DFT code, r²SCAN single point, 2 runs (10 atoms): 11 s (40 k-points) and 23 s (200 k-points) on 4 vCPUs (AMD EPYC).", "Our DFT code, r²SCAN single point with band energies, 3 runs (10 atoms): from 10 s (40 k-points, bands at 8 k-points) to 23 s (40 k-points, bands at 60 k-points) on 4 vCPUs, summing to 46 s.", "Our DFT code, HSE06 single point with band energies (10 atoms, 48 k-points, bands at 1 k-point): 91 s on 16 vCPUs (AMD EPYC).", "Our DFT code, r²SCAN DFPT Γ-point phonons, permittivity and Born charges with their ground state (10 atoms, 64 k-points, 432-point k-mesh for the density and further k-points of its own for the field's response): 7.2 min on 4 vCPUs (Intel Xeon Platinum 8488C).", "pydefect, finite-size charge corrections, 8 runs: 2 to 4 s each on 4 vCPUs, summing to 19 s.", "Its runs, timed or not, include those on the perfect crystal, and the semilocal search for the defect's structures."]}}